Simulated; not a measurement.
{"formula": "SrBiMn2O6", "space_group": "I4mm", "property": "relaxed structure and formation energy", "method": {"name": "r²SCAN+U (U = 1.7 eV on Mn)", "program": "dft", "known_error": "On oxides and halides with a U in our tests, it missed measured formation enthalpies by 0.03 eV per atom and volumes by 1% on average. Its competing phases and elements may have used any of our builds. Put on one zero, their energies agreed within 0.13 meV per atom in nine of ten, but about one magnetic run in fifty ended in another state."}, "notes": ["The values with spin–orbit coupling rest on a further run, with no atom moved and the spins started along c. All the others leave it out. In our tests on four compounds of Pb, formation energies lay 0.12 eV per atom below measured enthalpies on average without the coupling, and 0.03 below with it.", "The hull is built from a list of measured and predicted phases of these elements, in the same method. Most of those were relaxed by a learned potential and then loosely by DFT, which in a few left the potential's cell as it was.", "The energies of the metals with a U, and of O₂, F₂ and Cl₂, each have a shift that is fitted to measured formation enthalpies.", "The states at the Fermi level are averaged over about 0.1 eV.", "A label such as O1 counts that element's sites, in the structure's order.", "The formation energy is relative to fcc Sr (ferromagnetic in r²SCAN, unlike the real metal; the moments lower that metal by about 8 meV per Sr atom), rhombohedral Bi, Mn's fitted energy and O₂'s fitted energy.", "The relaxed crystal is itself among the listed phases, one from the Materials Project.", "r²SCAN+U can choose the wrong magnetic order, or give one to a crystal that really has none."], "caution": "Some of these results are doubtful; see the notes after them.", "values": {"formation_energy_eV_per_atom": -2.111, "energy_above_hull_meV_per_atom": 18, "band_gap_eV": 0.0, "states_at_fermi_level_per_eV_per_atom": 0.1, "unenhanced_sommerfeld_coefficient_mJ_per_K2_per_mol_of_atoms": 0.23, "density_g_per_cm3": 7.13, "volume_Å3_per_atom": 11.71, "magnetic_order": "ferromagnetic", "kind_of_order_is_decided_in_this_method": true, "net_moment_μB_per_formula_unit": 7.0, "formation_energy_with_spin_orbit_eV_per_atom": -2.065, "band_gap_with_spin_orbit_eV": 0.0, "states_at_fermi_level_with_spin_orbit_per_eV_per_atom": 0.1, "dimensions_of_bonding": 3, "is_polar": true, "nearest_neighbours_Å": {"Mn–O": 1.9, "Bi–O": 2.33, "Sr–O": 2.69}, "neighbours": {"Sr": "12 O (4 at 2.69, 4 at 2.74 and 4 at 2.82 Å) [SrO₁₂ cuboctahedron]", "Bi": "8 O (4 at 2.33 and 4 at 2.78 Å) [4 more O at 3.21 Å]", "Mn": "6 O (1 at 1.90, 4 at 1.94 and 1 at 2.00 Å) [MnO₆ octahedron, angles 84 to 95°]", "O1": "2 Mn at 1.90 and 2.00 Å (180° apart), 2 Sr at 2.74 Å and 2 Bi at 2.78 Å", "O2": "2 Mn at 1.94 Å (170° apart), 1 Bi at 2.33 Å and 2 Sr at 2.69 and 2.82 Å"}, "shortest_distances_of_other_pairs_Å": {"Bi–Mn": 3.15, "Sr–Mn": 3.33, "Sr–Bi": 3.55, "Mn–Mn": 3.87}, "lowest_mixture_of_other_formulas": [{"formula": "SrMnO3", "space_group": "C222_1", "share_of_atoms": 0.5, "formation_energy_eV_per_atom": -2.551, "structure_is_from": "the Materials Project"}, {"formula": "Bi2O3", "space_group": "P2_1/c", "share_of_atoms": 0.2, "formation_energy_eV_per_atom": -1.373, "structure_is_from": "the Materials Project"}, {"formula": "BiMn2O5", "space_group": "Pbam", "share_of_atoms": 0.16, "formation_energy_eV_per_atom": -1.814, "structure_is_from": "the Materials Project"}, {"formula": "Mn3O4", "space_group": "I4_1/amd", "share_of_atoms": 0.14, "formation_energy_eV_per_atom": -2.061}], "energy_above_that_mixture_meV_per_atom": 18}, "structure": {"cell": {"a": 5.478, "c": 7.803}, "sites": [["Sr", "2a", 0, 0, 0], ["Bi", "2a", 0, 0, 0.4555], ["Mn", "4b", 0, 0.5, 0.2567], ["O", "4b", 0, 0.5, 0.0129], ["O", "8c", 0.238, 0.238, 0.2738]], "relaxed_in": "r²SCAN+U (U = 1.7 eV on Mn)", "before_relaxation": {"source": "a calculated one from the Materials Project", "space_group": "C2", "cell": {"a": 7.738, "b": 7.739, "c": 5.551, "beta": 132.59}, "sites": [["Sr", "2a", 0, 0, 0], ["Bi", "2a", 0, 0.4553, 0], ["Mn", "2b", 0, 0.2611, 0.5], ["Mn", "2b", 0, 0.7585, 0.5], ["O", "2b", 0, 0.0164, 0.5], ["O", "2b", 0, 0.5143, 0.5], ["O", "4c", 0.2195, 0.2752, 0.9685], ["O", "4c", 0.2348, 0.2772, 0.4728]]}}, "notes_on_the_results": {"notes": ["DFT reaches this structure both by itself and after a learned potential has taken the relaxation's first steps. No distortion of lower symmetry was looked for, except any that an order of spins or orbitals brings, so the crystal may be unstable against one.", "The crystal's relaxation began in space group C2 with 10 atoms in the primitive cell, and ended within 0.03 Å of the higher symmetry of space group I4mm.", "Through its 12 O, Sr shares faces with 5 Bi and 8 Mn, and corners with 12 Sr. Through its 8 O, Bi shares faces with 5 Sr and 4 Mn, and corners with 4 Bi and 4 Mn. Through its 6 O, Mn shares faces with 4 Sr and 2 Bi, and corners with 2 Bi and 6 Mn (Mn–O–Mn 170 to 180°).", "Another structure of this formula, one from the Materials Project in space group Cm, lies 7 meV per atom below the crystal. That structure has a formation energy of −2.118 eV per atom and 11.7 Å³ per atom, and is listed with 20 atoms in its primitive cell. On its own mesh of k-points, that structure's gap is zero in r²SCAN+U (a full calculation may find another magnetic order, and a gap that differs by about 1 eV).", "Occupations of the d shells' natural orbitals, out of 1 for each spin, with U = 1.7 eV on Mn: Mn, majority 0.99 × 3, 0.64 × 2 and minority 0.23 × 2, 0.11, 0.10, 0.09.", "The electrons with a U may settle in several states, and this is the lowest that a search found in this cell.", "The crystal comes out as a metal with its U, which suits insulators: a U favours moments, and an order of charges or orbitals that would open a gap can be missed."]}, "run_times": {"relaxation_and_ground_state": ["The learned potential PET-OMat, first guess at the structure, which DFT may not use (10 atoms): 12 s on 4 vCPUs (AMD EPYC).", "r²SCAN+U single point, 30 runs (spin-polarised): from 9 s (10 atoms, 75 k-points, light settings) to 3.0 min (10 atoms, 6×6×6 k-mesh, light settings) on 4 vCPUs (Intel Xeon), summing to 20 min.", "r²SCAN+U single point, 9 runs (spin-polarised): from 16 s (20 atoms, 108 k-points, light settings) to 1.9 min (40 atoms, 128 k-points, light settings) on 16 vCPUs (Intel Xeon), summing to 5.3 min.", "r²SCAN+U search for the lowest filling of the orbitals, 4 runs (spin-polarised, light settings): from 15 s (10 atoms, 3×3×3 k-mesh) to 52 s (20 atoms, 12 k-points) on 4 vCPUs (Intel Xeon), summing to 2.0 min.", "r²SCAN+U relaxation, 9 runs (spin-polarised): from 19 s (10 atoms, 5×5×5 k-mesh, 6 steps) to 2.4 min (20 atoms, 392 k-points, 6 steps) on 16 vCPUs (Intel Xeon), summing to 14 min.", "r²SCAN+U single point with band energies (10 atoms, 9×9×9 k-mesh, bands at 163 k-points, spin-polarised): 34 s on 16 vCPUs (Intel Xeon).", "r²SCAN+U single point with band energies (10 atoms, 9×9×9 k-mesh, bands at 3 k-points, spin-polarised): 42 s on 4 vCPUs (Intel Xeon).", "r²SCAN+U single point with density of states (10 atoms, 6×6×6 k-mesh, 12×12×12 k-mesh for the density of states, spin-polarised): 22 s on 16 vCPUs (Intel Xeon).", "r²SCAN+U+SOC single point with density of states (10 atoms, 6×6×6 k-mesh, 12×12×12 k-mesh for the density of states): 51 s on 16 vCPUs (Intel Xeon).", "Together these used 7.1 vCPU-hours."]}}